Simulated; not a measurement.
{"material": "Y₂C on F-terminated diamond(111)", "family": "contacts to diamond", "design": {"semiconductor": "diamond", "face": "(111)", "contact": "Y2C", "termination": "F"}, "name": "Y₂C on F-terminated diamond(111)", "semiconductor": "diamond", "semiconductor_face": "(111)", "contact": "Y2C", "contact_structure": "relaxed from COD 1531888", "contact_space_group": "R-3m", "spin": "none, so any magnetic order is left out", "terminating_element": "F", "segregated_element": null, "method": "Periodic cells of alternating semiconductor and contact, each with two interfaces and its own orientation of the contact, which takes the strain. The learned potential PET-MAD chose each cell's endings and arrangement. Our DFT code then relaxed all but the semiconductor's middle in r²SCAN (PAW, 480 eV). A barrier joins r²SCAN's Fermi level to the bulk's HSE06 band edges through the electrostatic potential in that middle, with spin–orbit coupling in the valence edge. It and the interface energy are means of the cell's two interfaces. The interface energy is against the bulk semiconductor and the strained contact, whose strain energy is the learned potential's, at the chemical potentials given, which are in the middle of any range that is left free, and against the pure element for any added atoms. That with no reservoir has each cell at the potentials that favour it least, of those that the two crystals allow. A relaxation has settled once its forces are under 0.12 eV/Å and the next step promises under 0.03 eV, or once they are under 0.35 eV/Å and two steps have gained under 0.03 eV.", "check_against_measurements": {"summary": "This method failed its comparison with measurements on such contacts. Against published hole barriers of 38 contacts on bare or terminated diamond, it was 0.62 eV off (root mean square), and 0.31 eV too high on average. The difference between two contacts or terminations was 0.66 eV off, which ties with the 0.67 eV of predicting none. Compounds and interface energies are unchecked. That comparison came before terminated faces were made to keep their order, and a rerun of most of those cases was no better. The calculated gap is 5.30 eV, against a measured 5.47 (as quoted by Baumann and Nemanich, Journal of Applied Physics 83, 2072, 1998). So these values are this method's, and aren't known to be a real contact's.", "properties": {}}, "notes": ["the interface energy includes the added atoms' binding, against their own gas or crystal, so it can be negative", "every interface is clean and at 0 K; the search lets the outer 3 to 4 Å of each crystal mix, which for a reactive metal can take up most or all of the contact, as that may be only 11 Å thick", "the search is short and can miss the lowest arrangement, and the barriers have no image lowering or band bending", "the k-mesh is shifted to leave out the zone's centre, so states at a band's very edge aren't sampled; a negative barrier means that the Fermi level lies in the band, and its size is rough", "VASP supplied the band edges' small steps from the k-mesh to the true extrema, and the spin–orbit shift", "each face has one terminating atom for each of its outer atoms, and the search favoured arrangements that keep that layer on it under the contact"], "caution": "Some of these results are doubtful; see the notes after them.", "electron_barrier_eV": 1.36, "hole_barrier_eV": 3.93, "hse06_band_gap_eV": 5.3, "interface_energy_J_per_m2": -7.1, "interface_energy_with_no_reservoir_J_per_m2": -7.1, "values_are": "means over the cells", "cells_without_a_result": 0, "barrier_standard_error_eV": 0.35, "barrier_standard_error_is": "from these cells' scatter", "chemical_potentials_against_the_elements_eV": {"C": 0.0, "Y": -0.71}, "cells": [{"contact_face": "(0001)", "contact_strains_percent": [4.4, 4.4], "area_angstrom2": 49.4, "formula": "C174F18Y24", "electron_barrier_eV": 0.33, "hole_barrier_eV": 4.97, "interface_energy_J_per_m2": -6.81, "k_mesh": [4, 4, 1], "largest_force_eV_per_angstrom": 0.265, "relaxation_settled": true, "thickest_mixed_layer_angstrom": 0.0, "contact_atoms": 36, "contact_atoms_over_3.6_angstrom_from_the_semiconductors": 36, "structure_from_the_learned_potential": {"lattice_angstrom": [[7.553, 0.0, 0.0], [-3.777, 6.541, 0.0], [1.143, -0.096, 38.697]], "species": ["Y", "Y", "Y", "Y", "C", "C", "C", "C", "Y", "Y", "Y", "Y", "F", "F", "F", "F", "F", "F", "F", "F", "F", "C", "C", "C", "C", "C", "C", "C", "C", "C", "C", "C", "C", "C", "C", "C", "C", "C", "C", "C", "C", "C", "C", "C", "C", "C", "C", "C", "C", "C", "C", "C", "C", "C", "C", "C", "C", "C", "C", "C", "C", "C", "C", "C", "C", "C", "C", "C", "C", "C", "C", "C", "C", "C", "C", "C", "C", "C", "C", "C", "C", "C", "C", "C", "C", "C", "C", "C", "C", "C", "C", "C", "C", "C", "C", "C", "C", "C", "C", "C", "C", "C", "C", "C", "C", "C", "C", "C", "C", "C", "C", "C", "C", "C", "C", "C", "C", "C", "C", "C", "C", "C", "C", "C", "C", "C", "C", "C", "C", "C", "C", "C", "C", "C", "C", "C", "C", "C", "C", "C", "C", "C", "C", "C", "C", "C", "C", "C", "C", "C", "C", "C", "C", "C", "C", "C", "C", "C", "C", "C", "C", "C", "C", "C", "C", "C", "C", "C", "C", "C", "C", "C", "C", "C", "C", "C", "C", "C", "C", "C", "C", "C", "C", "F", "F", "F", "F", "F", "F", "F", "F", "F", "Y", "Y", "Y", "Y", "C", "C", "C", "C", "Y", "Y", "Y", "Y", "Y", "Y", "Y", "Y", "C", "C", "C", "C", "Y", "Y", "Y", "Y"], "cartesian_positions_angstrom": [[0.794, 1.888, -14.645], [2.661, 5.126, -14.634], [4.534, 1.885, -14.632], [-1.111, 5.146, -14.617], [-2.991, 6.225, -13.222], [-1.121, 2.984, -13.219], [0.76, 6.23, -13.213], [2.663, 2.967, -13.182], [6.445, 0.791, -12.14], [2.65, 0.79, -12.036], [0.771, 4.048, -12.035], [4.549, 4.06, -12.032], [-1.265, 5.1, -9.885], [2.518, 2.915, -9.874], [3.762, 5.112, -9.87], [1.237, 0.724, -9.872], [-0.01, 2.887, -9.871], [5.042, 2.878, -9.87], [1.264, 5.114, -9.862], [3.803, 0.729, -9.858], [6.283, 0.724, -9.828], [-1.264, 5.084, -8.45], [2.517, 2.906, -8.448], [3.775, 5.089, -8.441], [1.255, 0.726, -8.444], [-0.004, 2.906, -8.442], [5.034, 2.908, -8.443], [1.257, 5.088, -8.437], [3.775, 0.727, -8.437], [6.292, 0.725, -8.415], [3.777, 3.636, -7.979], [-2.518, 5.812, -7.978], [1.259, 3.631, -7.98], [-1.262, 3.634, -7.974], [2.513, 1.452, -7.977], [-0.004, 5.813, -7.978], [0.001, 1.456, -7.964], [2.515, 5.81, -7.964], [5.032, 1.456, -7.964], [3.779, 3.633, -6.416], [-2.518, 5.814, -6.415], [1.258, 3.632, -6.417], [0.002, 5.812, -6.415], [-1.258, 3.635, -6.413], [2.518, 1.452, -6.413], [0.004, 1.456, -6.406], [2.516, 5.81, -6.409], [5.035, 1.452, -6.408], [3.776, 6.541, -5.902], [-1.26, 2.181, -5.9], [0.002, 4.36, -5.903], [-2.518, 4.36, -5.905], [-1.258, 6.538, -5.905], [3.778, 2.178, -5.904], [1.259, 2.178, -5.9], [1.258, 6.539, -5.902], [2.518, 4.359, -5.905], [1.261, 2.178, -4.358], [-1.261, 2.181, -4.359], [0.002, 4.357, -4.36], [-2.517, 4.36, -4.362], [-1.259, 6.542, -4.362], [0.004, -0.004, -4.362], [1.26, 6.541, -4.36], [3.778, 2.179, -4.364], [2.517, 4.36, -4.363], [5.035, 2.906, -3.85], [3.776, 5.084, -3.849], [6.299, 0.728, -3.851], [0.0, 2.902, -3.848], [-1.257, 5.088, -3.848], [1.26, 0.728, -3.85], [2.52, 2.907, -3.848], [1.26, 5.086, -3.853], [3.777, 0.726, -3.854], [5.036, 2.907, -2.313], [3.777, 5.088, -2.313], [6.294, 0.727, -2.313], [0.0, 2.907, -2.313], [-1.259, 5.088, -2.313], [1.259, 0.727, -2.313], [2.518, 2.907, -2.313], [1.259, 5.088, -2.313], [3.777, 0.727, -2.313], [-1.259, 3.634, -1.799], [-2.518, 5.814, -1.799], [0.0, 1.454, -1.799], [1.259, 3.634, -1.799], [0.0, 5.814, -1.799], [2.518, 1.454, -1.799], [3.777, 3.634, -1.799], [2.518, 5.814, -1.799], [5.036, 1.454, -1.799], [-1.259, 3.634, -0.257], [-2.518, 5.814, -0.257], [0.0, 1.454, -0.257], [1.259, 3.634, -0.257], [0.0, 5.814, -0.257], [2.518, 1.454, -0.257], [3.777, 3.634, -0.257], [2.518, 5.814, -0.257], [5.036, 1.454, -0.257], [0.0, 4.361, 0.257], [-1.259, 6.541, 0.257], [1.259, 2.18, 0.257], [2.518, 4.361, 0.257], [1.259, 6.541, 0.257], [3.777, 2.18, 0.257], [5.036, 4.361, 0.257], [0.0, 0.0, 0.257], [-1.259, 2.18, 0.257], [0.0, 4.361, 1.799], [-1.259, 6.541, 1.799], [1.259, 2.18, 1.799], [2.518, 4.361, 1.799], [1.259, 6.541, 1.799], [3.777, 2.18, 1.799], [5.036, 4.361, 1.799], [0.0, 0.0, 1.799], [-1.259, 2.18, 1.799], [1.259, 5.088, 2.313], [3.777, 0.727, 2.313], [2.518, 2.907, 2.313], [3.777, 5.088, 2.313], [6.294, 0.727, 2.313], [5.036, 2.907, 2.313], [-1.259, 5.088, 2.313], [1.259, 0.727, 2.313], [0.0, 2.907, 2.313], [1.26, 5.087, 3.85], [3.773, 0.73, 3.851], [2.516, 2.912, 3.853], [3.772, 5.087, 3.85], [6.294, 0.726, 3.852], [5.032, 2.908, 3.852], [-1.261, 5.09, 3.854], [1.257, 0.728, 3.853], [-0.002, 2.908, 3.849], [-0.002, 5.817, 4.355], [3.775, 3.635, 4.363], [1.257, 3.631, 4.357], [-1.264, 3.633, 4.36], [5.033, 1.451, 4.359], [2.516, 1.455, 4.359], [2.516, 5.814, 4.363], [-2.522, 5.813, 4.363], [-0.003, 1.454, 4.36], [-0.006, 5.82, 5.901], [1.256, 3.633, 5.899], [3.771, 3.634, 5.905], [5.033, 1.454, 5.903], [-1.266, 3.634, 5.903], [2.515, 1.453, 5.905], [-0.004, 1.448, 5.902], [-2.527, 5.815, 5.905], [2.513, 5.814, 5.904], [1.255, 2.179, 6.412], [6.29, 2.179, 6.411], [-1.267, 6.541, 6.418], [-2.525, 4.363, 6.412], [-0.002, 4.364, 6.405], [3.776, 2.181, 6.416], [1.256, 6.545, 6.411], [7.546, -0.002, 6.418], [2.515, 4.362, 6.41], [6.293, 2.176, 7.966], [1.258, 2.18, 7.969], [-0.003, 4.369, 7.964], [5.032, 4.356, 7.974], [2.515, 0.001, 7.982], [7.554, -0.002, 7.977], [1.26, 6.543, 7.976], [3.777, 2.178, 7.981], [2.514, 4.36, 7.973], [-0.002, 2.912, 8.413], [5.037, 2.904, 8.445], [-1.264, 5.086, 8.44], [6.296, 0.729, 8.441], [2.518, 2.907, 8.439], [1.258, 0.729, 8.442], [1.258, 5.089, 8.438], [3.778, 0.726, 8.458], [3.776, 5.084, 8.448], [0.006, 2.916, 9.833], [-1.252, 5.063, 9.871], [5.059, 2.9, 9.873], [6.308, 0.743, 9.874], [1.248, 0.748, 9.871], [2.498, 2.91, 9.868], [1.255, 5.074, 9.87], [3.778, 0.723, 9.886], [3.768, 5.077, 9.892], [1.897, 6.164, 12.041], [3.783, 2.891, 12.04], [-1.879, 6.165, 12.038], [0.011, 2.894, 12.15], [3.784, 0.712, 13.183], [-1.895, 3.991, 13.219], [0.008, 0.694, 13.22], [1.912, 3.992, 13.222], [3.788, 5.071, 14.626], [5.656, 1.79, 14.645], [0.01, 5.094, 14.646], [1.919, 1.788, 14.647], [-1.876, 3.979, 18.034], [0.012, 0.708, 18.034], [1.9, 3.978, 18.033], [3.789, 0.707, 18.035], [3.785, 5.071, 19.349], [5.675, 1.799, 19.35], [0.008, 5.068, 19.352], [1.894, 1.799, 19.351], [0.012, 2.888, 20.661], [-1.877, 6.158, 20.661], [3.789, 2.888, 20.656], [1.901, 6.158, 20.659]]}, "structure_relaxed_in_r2scan": {"lattice_angstrom": [[7.553, 0.0, 0.0], [-3.777, 6.541, 0.0], [1.151, -0.036, 39.087]], "species": ["Y", "Y", "Y", "Y", "C", "C", "C", "C", "Y", "Y", "Y", "Y", "F", "F", "F", "F", "F", "F", "F", "F", "F", "C", "C", "C", "C", "C", "C", "C", "C", "C", "C", "C", "C", "C", "C", "C", "C", "C", "C", "C", "C", "C", "C", "C", "C", "C", "C", "C", "C", "C", "C", "C", "C", "C", "C", "C", "C", "C", "C", "C", "C", "C", "C", "C", "C", "C", "C", "C", "C", "C", "C", "C", "C", "C", "C", "C", "C", "C", "C", "C", "C", "C", "C", "C", "C", "C", "C", "C", "C", "C", "C", "C", "C", "C", "C", "C", "C", "C", "C", "C", "C", "C", "C", "C", "C", "C", "C", "C", "C", "C", "C", "C", "C", "C", "C", "C", "C", "C", "C", "C", "C", "C", "C", "C", "C", "C", "C", "C", "C", "C", "C", "C", "C", "C", "C", "C", "C", "C", "C", "C", "C", "C", "C", "C", "C", "C", "C", "C", "C", "C", "C", "C", "C", "C", "C", "C", "C", "C", "C", "C", "C", "C", "C", "C", "C", "C", "C", "C", "C", "C", "C", "C", "C", "C", "C", "C", "C", "C", "C", "C", "C", "C", "C", "F", "F", "F", "F", "F", "F", "F", "F", "F", "Y", "Y", "Y", "Y", "C", "C", "C", "C", "Y", "Y", "Y", "Y", "Y", "Y", "Y", "Y", "C", "C", "C", "C", "Y", "Y", "Y", "Y"], "cartesian_positions_angstrom": [[0.791, 1.863, -14.882], [2.635, 5.057, -14.883], [4.504, 1.849, -14.894], [-1.147, 5.113, -15.037], [-3.041, 6.204, -13.503], [-1.128, 2.887, -13.508], [0.787, 6.205, -13.506], [2.634, 2.927, -13.412], [6.433, 0.736, -12.386], [2.647, 0.627, -12.316], [0.664, 4.063, -12.3], [4.631, 4.064, -12.316], [-1.136, 5.097, -11.34], [2.517, 2.908, -9.872], [3.791, 5.09, -9.874], [1.269, 0.715, -9.871], [0.003, 2.905, -9.868], [5.05, 2.909, -9.871], [1.262, 5.101, -9.868], [3.786, 0.714, -9.87], [6.297, 0.722, -9.87], [-1.255, 5.085, -8.476], [2.518, 2.908, -8.475], [3.792, 5.093, -8.472], [1.264, 0.711, -8.47], [-0.009, 2.919, -8.467], [5.046, 2.918, -8.466], [1.246, 5.091, -8.469], [3.773, 0.712, -8.468], [6.294, 0.725, -8.459], [3.778, 3.638, -7.984], [-2.48, 5.792, -7.988], [1.258, 3.636, -7.983], [-1.26, 3.673, -7.984], [2.517, 1.452, -7.984], [-0.033, 5.795, -7.986], [0.002, 1.454, -7.984], [2.518, 5.81, -7.983], [5.033, 1.454, -7.982], [3.78, 3.635, -6.428], [-2.525, 5.818, -6.424], [1.257, 3.636, -6.426], [0.01, 5.819, -6.422], [-1.257, 3.623, -6.42], [2.52, 1.45, -6.427], [-0.0, 1.452, -6.422], [2.518, 5.816, -6.422], [5.038, 1.452, -6.421], [3.777, 6.54, -5.906], [-1.259, 2.179, -5.906], [-0.001, 4.362, -5.913], [-2.515, 4.361, -5.914], [-1.258, 6.538, -5.914], [3.778, 2.181, -5.917], [1.26, 2.181, -5.915], [1.26, 6.541, -5.907], [2.519, 4.36, -5.917], [1.26, 2.179, -4.369], [-1.258, 2.176, -4.366], [0.0, 4.36, -4.37], [-2.515, 4.363, -4.372], [-1.259, 6.54, -4.372], [-0.0, 0.001, -4.366], [1.264, 6.545, -4.367], [3.78, 2.179, -4.372], [2.52, 4.362, -4.371], [5.037, 2.91, -3.856], [3.779, 5.087, -3.856], [6.297, 0.726, -3.848], [0.001, 2.907, -3.855], [-1.257, 5.088, -3.855], [1.26, 0.726, -3.855], [2.519, 2.907, -3.858], [1.259, 5.088, -3.856], [3.775, 0.724, -3.856], [5.036, 2.907, -2.313], [3.777, 5.088, -2.313], [6.294, 0.727, -2.313], [0.0, 2.907, -2.313], [-1.259, 5.088, -2.313], [1.259, 0.727, -2.313], [2.518, 2.907, -2.313], [1.259, 5.088, -2.313], [3.777, 0.727, -2.313], [-1.259, 3.634, -1.799], [-2.518, 5.814, -1.799], [0.0, 1.454, -1.799], [1.259, 3.634, -1.799], [0.0, 5.814, -1.799], [2.518, 1.454, -1.799], [3.777, 3.634, -1.799], [2.518, 5.814, -1.799], [5.036, 1.454, -1.799], [-1.259, 3.634, -0.257], [-2.518, 5.814, -0.257], [0.0, 1.454, -0.257], [1.259, 3.634, -0.257], [0.0, 5.814, -0.257], [2.518, 1.454, -0.257], [3.777, 3.634, -0.257], [2.518, 5.814, -0.257], [5.036, 1.454, -0.257], [0.0, 4.361, 0.257], [-1.259, 6.541, 0.257], [1.259, 2.18, 0.257], [2.518, 4.361, 0.257], [1.259, 6.541, 0.257], [3.777, 2.18, 0.257], [5.036, 4.361, 0.257], [0.0, 0.0, 0.257], [-1.259, 2.18, 0.257], [0.0, 4.361, 1.799], [-1.259, 6.541, 1.799], [1.259, 2.18, 1.799], [2.518, 4.361, 1.799], [1.259, 6.541, 1.799], [3.777, 2.18, 1.799], [5.036, 4.361, 1.799], [0.0, 0.0, 1.799], [-1.259, 2.18, 1.799], [1.259, 5.088, 2.313], [3.777, 0.727, 2.313], [2.518, 2.907, 2.313], [3.777, 5.088, 2.313], [6.294, 0.727, 2.313], [5.036, 2.907, 2.313], [-1.259, 5.088, 2.313], [1.259, 0.727, 2.313], [0.0, 2.907, 2.313], [1.263, 5.086, 3.856], [3.779, 0.725, 3.857], [2.521, 2.907, 3.854], [3.78, 5.087, 3.855], [6.298, 0.725, 3.855], [5.038, 2.908, 3.854], [-1.258, 5.086, 3.855], [1.261, 0.724, 3.854], [0.003, 2.905, 3.848], [0.001, 5.812, 4.368], [3.779, 3.633, 4.368], [1.258, 3.63, 4.365], [-1.253, 3.631, 4.364], [5.038, 1.454, 4.366], [2.518, 1.454, 4.367], [2.522, 5.814, 4.371], [-2.515, 5.813, 4.371], [0.004, 1.455, 4.366], [0.004, 5.816, 5.914], [1.264, 3.636, 5.905], [3.778, 3.638, 5.909], [5.038, 1.452, 5.911], [-1.256, 3.634, 5.904], [2.522, 1.454, 5.913], [0.004, 1.452, 5.907], [-2.517, 5.814, 5.913], [2.524, 5.813, 5.914], [1.261, 2.182, 6.42], [6.298, 2.181, 6.422], [-1.259, 6.54, 6.425], [-2.508, 4.356, 6.419], [0.003, 4.36, 6.422], [3.78, 2.185, 6.424], [1.266, 6.54, 6.425], [7.556, 0.008, 6.421], [2.514, 4.358, 6.421], [6.297, 2.176, 7.984], [1.265, 2.18, 7.98], [0.006, 4.366, 7.983], [5.004, 4.381, 7.982], [2.521, -0.006, 7.982], [7.559, -0.039, 7.983], [1.267, 6.538, 7.981], [3.784, 2.185, 7.983], [2.555, 4.38, 7.983], [0.003, 2.91, 8.454], [5.038, 2.924, 8.468], [-1.271, 5.08, 8.468], [6.31, 0.713, 8.464], [2.526, 2.922, 8.465], [1.254, 0.716, 8.464], [1.279, 5.085, 8.466], [3.782, 0.726, 8.46], [3.779, 5.088, 8.467], [0.003, 2.911, 9.865], [-1.266, 5.089, 9.868], [5.034, 2.912, 9.868], [6.313, 0.713, 9.864], [1.246, 0.714, 9.866], [2.525, 2.928, 9.868], [1.276, 5.08, 9.867], [3.785, 0.723, 9.853], [3.751, 5.096, 11.331], [1.957, 6.132, 12.289], [3.75, 3.025, 12.304], [-2.01, 6.131, 12.304], [-0.031, 2.918, 12.376], [3.764, 0.727, 13.402], [-1.889, 3.991, 13.489], [-0.026, 0.766, 13.495], [1.836, 3.99, 13.497], [3.772, 5.082, 15.022], [5.61, 1.791, 14.868], [-0.01, 5.139, 14.87], [1.898, 1.805, 14.881], [-1.887, 3.991, 18.226], [-0.006, 0.73, 18.212], [1.878, 3.995, 18.216], [3.773, 0.726, 18.218], [3.777, 5.084, 19.522], [5.666, 1.814, 19.541], [-0.003, 5.084, 19.543], [1.884, 1.812, 19.525], [0.004, 2.897, 20.856], [-1.891, 6.177, 20.841], [3.779, 2.901, 20.848], [1.896, 6.173, 20.851]]}}, {"contact_face": "(0001)", "contact_strains_percent": [6.3, 6.3], "area_angstrom2": 38.4, "formula": "C135F14Y15", "electron_barrier_eV": 1.81, "hole_barrier_eV": 3.48, "interface_energy_J_per_m2": -7.15, "rough_electron_barriers_at_the_semiconductors_upper_and_lower_faces_from_the_field_in_its_middle_eV": [2.33, 1.3], "k_mesh": [6, 6, 1], "largest_force_eV_per_angstrom": 0.265, "relaxation_settled": false, "thickest_mixed_layer_angstrom": 0.0, "contact_atoms": 24, "contact_atoms_over_3.6_angstrom_from_the_semiconductors": 24, "structure_from_the_learned_potential": {"lattice_angstrom": [[-1.259, 6.541, 0.0], [-5.035, -4.361, 0.0], [0.056, -3.483, 35.214]], "species": ["Y", "Y", "Y", "C", "C", "C", "Y", "Y", "Y", "F", "F", "F", "F", "F", "F", "F", "C", "C", "C", "C", "C", "C", "C", "C", "C", "C", "C", "C", "C", "C", "C", "C", "C", "C", "C", "C", "C", "C", "C", "C", "C", "C", "C", "C", "C", "C", "C", "C", "C", "C", "C", "C", "C", "C", "C", "C", "C", "C", "C", "C", "C", "C", "C", "C", "C", "C", "C", "C", "C", "C", "C", "C", "C", "C", "C", "C", "C", "C", "C", "C", "C", "C", "C", "C", "C", "C", "C", "C", "C", "C", "C", "C", "C", "C", "C", "C", "C", "C", "C", "C", "C", "C", "C", "C", "C", "C", "C", "C", "C", "C", "C", "C", "C", "C", "C", "C", "C", "C", "C", "C", "C", "C", "C", "C", "C", "C", "C", "C", "C", "C", "C", "C", "C", "C", "C", "C", "C", "C", "C", "C", "C", "C", "F", "F", "F", "F", "F", "F", "F", "Y", "Y", "Y", "C", "C", "C", "Y", "Y", "Y", "C", "C", "C", "Y", "Y", "Y"], "cartesian_positions_angstrom": [[-3.083, 2.506, -14.591], [-0.56, -0.353, -14.588], [-4.359, -1.09, -14.583], [-1.399, 3.981, -13.221], [-3.941, -3.277, -13.218], [-2.672, 0.362, -13.209], [-2.237, -1.846, -12.122], [-4.79, 1.092, -12.043], [-0.993, 1.82, -12.04], [-2.51, 2.907, -9.883], [-5.025, -1.444, -9.88], [-1.274, 5.096, -9.879], [-5.032, 2.917, -9.877], [-1.266, 0.697, -9.864], [-3.752, 0.719, -9.858], [-2.534, -1.431, -9.848], [-2.52, 2.912, -8.454], [-5.039, -1.451, -8.452], [-5.036, 2.91, -8.451], [-1.263, 5.09, -8.451], [-1.262, 0.732, -8.437], [-3.782, 0.73, -8.435], [-2.523, -1.448, -8.428], [-1.261, 3.637, -7.986], [-5.042, 1.458, -7.976], [-5.034, -2.904, -7.978], [-3.777, 3.636, -7.98], [-2.522, 1.461, -7.975], [-1.26, -0.724, -7.97], [-3.782, -0.723, -7.966], [-1.258, 3.635, -6.425], [-3.78, -0.729, -6.413], [-5.036, -2.905, -6.416], [-3.776, 3.636, -6.42], [-5.036, 1.452, -6.413], [-1.258, -0.726, -6.413], [-2.52, 1.453, -6.416], [0.0, 0.003, -5.907], [-5.036, -0.002, -5.902], [-3.777, 2.184, -5.908], [-2.515, 4.359, -5.91], [-1.262, 2.182, -5.91], [-3.777, -2.182, -5.906], [-2.52, -0.001, -5.907], [-2.52, 4.362, -4.364], [-6.296, 2.182, -4.364], [-5.038, 0.0, -4.359], [-3.779, 2.181, -4.364], [-2.52, 0.003, -4.365], [-1.259, 2.181, -4.365], [-3.778, -2.18, -4.364], [-5.036, -1.455, -3.852], [-1.261, 5.09, -3.852], [-3.779, 0.728, -3.852], [-5.038, 2.909, -3.852], [-1.26, 0.728, -3.853], [-2.519, 2.908, -3.854], [-2.52, -1.451, -3.853], [-5.036, -1.454, -2.313], [-1.259, 5.088, -2.313], [-3.777, 0.727, -2.313], [-5.036, 2.907, -2.313], [-1.259, 0.727, -2.313], [-2.518, 2.907, -2.313], [-2.518, -1.454, -2.313], [-3.777, -0.727, -1.799], [-5.036, 1.454, -1.799], [-2.518, 1.454, -1.799], [-3.777, 3.634, -1.799], [-5.036, -2.907, -1.799], [-1.259, 3.634, -1.799], [-1.259, -0.727, -1.799], [-3.777, -0.727, -0.257], [-5.036, 1.454, -0.257], [-2.518, 1.454, -0.257], [-3.777, 3.634, -0.257], [-5.036, -2.907, -0.257], [-1.259, 3.634, -0.257], [-1.259, -0.727, -0.257], [-2.518, 0.0, 0.257], [-3.777, 2.18, 0.257], [-1.259, 2.18, 0.257], [-2.518, 4.361, 0.257], [-3.777, -2.18, 0.257], [-5.036, 0.0, 0.257], [-1.259, 6.541, 0.257], [-2.518, 0.0, 1.799], [-3.777, 2.18, 1.799], [-1.259, 2.18, 1.799], [-2.518, 4.361, 1.799], [-3.777, -2.18, 1.799], [-5.036, 0.0, 1.799], [-1.259, 6.541, 1.799], [-1.259, 0.727, 2.313], [-2.518, 2.907, 2.313], [-5.036, -1.454, 2.313], [-1.259, 5.088, 2.313], [-2.518, -1.454, 2.313], [-3.777, 0.727, 2.313], [-5.036, 2.907, 2.313], [-1.256, 0.727, 3.851], [-2.516, 2.907, 3.851], [-5.031, -1.452, 3.854], [-1.256, 5.089, 3.855], [-2.513, -1.452, 3.853], [-3.776, 0.729, 3.853], [-5.035, 2.909, 3.851], [-5.035, -2.906, 4.364], [-3.771, -0.726, 4.361], [-1.258, 3.635, 4.358], [-5.035, 1.455, 4.36], [-1.256, -0.726, 4.362], [-3.777, 3.635, 4.359], [-2.515, 1.453, 4.361], [-5.032, -2.905, 5.905], [-3.776, -0.727, 5.907], [-1.259, 3.636, 5.902], [-3.774, 3.635, 5.904], [-2.52, 1.452, 5.904], [-1.254, -0.727, 5.906], [-5.032, 1.455, 5.903], [-1.259, 2.182, 6.406], [-2.514, -0.001, 6.414], [-3.772, -2.18, 6.414], [-5.036, 0.002, 6.41], [-3.775, 2.182, 6.414], [-2.517, 4.362, 6.416], [0.008, 0.001, 6.412], [-1.263, 2.183, 7.961], [-2.525, -0.004, 7.97], [-3.774, -2.18, 7.968], [-2.52, 4.362, 7.971], [-3.776, 2.179, 7.973], [-5.033, 0.003, 7.976], [-6.294, 2.18, 7.967], [-1.263, 0.727, 8.418], [-2.517, -1.454, 8.446], [-5.036, -1.454, 8.439], [-2.52, 2.911, 8.444], [-5.032, 2.909, 8.441], [-3.776, 0.727, 8.454], [-1.26, 5.085, 8.445], [-1.247, 0.738, 9.834], [-2.518, -1.45, 9.863], [-5.032, -1.472, 9.862], [-2.493, 2.898, 9.864], [-5.039, 2.899, 9.862], [-3.756, 0.73, 9.879], [-1.267, 5.09, 9.868], [-3.864, 3.425, 12.033], [-5.129, -0.21, 12.037], [-1.354, 0.5, 12.144], [-1.767, 2.704, 13.086], [-3.054, -0.953, 13.094], [-5.524, 1.966, 13.102], [-4.687, -2.393, 14.716], [-2.181, 4.836, 14.733], [-3.471, 1.238, 14.722], [-1.774, 2.695, 16.332], [-3.032, -0.957, 16.331], [-5.539, 1.95, 16.338], [-3.871, 3.41, 17.377], [-5.126, -0.229, 17.376], [-1.351, 0.504, 17.358]]}, "structure_relaxed_in_r2scan": {"lattice_angstrom": [[-1.259, 6.541, 0.0], [-5.035, -4.361, 0.0], [-0.536, -3.599, 36.009]], "species": ["Y", "Y", "Y", "C", "C", "C", "Y", "Y", "Y", "F", "F", "F", "F", "F", "F", "F", "C", "C", "C", "C", "C", "C", "C", "C", "C", "C", "C", "C", "C", "C", "C", "C", "C", "C", "C", "C", "C", "C", "C", "C", "C", "C", "C", "C", "C", "C", "C", "C", "C", "C", "C", "C", "C", "C", "C", "C", "C", "C", "C", "C", "C", "C", "C", "C", "C", "C", "C", "C", "C", "C", "C", "C", "C", "C", "C", "C", "C", "C", "C", "C", "C", "C", "C", "C", "C", "C", "C", "C", "C", "C", "C", "C", "C", "C", "C", "C", "C", "C", "C", "C", "C", "C", "C", "C", "C", "C", "C", "C", "C", "C", "C", "C", "C", "C", "C", "C", "C", "C", "C", "C", "C", "C", "C", "C", "C", "C", "C", "C", "C", "C", "C", "C", "C", "C", "C", "C", "C", "C", "C", "C", "C", "C", "F", "F", "F", "F", "F", "F", "F", "Y", "Y", "Y", "C", "C", "C", "Y", "Y", "Y", "C", "C", "C", "Y", "Y", "Y"], "cartesian_positions_angstrom": [[-2.605, 2.527, -14.728], [-0.119, -0.382, -14.738], [-3.862, -1.165, -14.857], [-0.993, 3.989, -13.423], [-3.477, -3.339, -13.459], [-2.152, 0.419, -13.463], [-1.807, -1.816, -12.144], [-4.294, 1.001, -12.264], [-0.443, 1.845, -12.214], [-2.532, 2.907, -9.884], [-5.056, -1.469, -9.818], [-1.261, 5.08, -9.882], [-5.02, 2.922, -9.875], [-1.264, 0.697, -9.874], [-3.743, 0.712, -9.852], [-3.822, -1.084, -11.645], [-2.526, 2.914, -8.46], [-5.039, -1.453, -8.438], [-5.026, 2.913, -8.462], [-1.264, 5.09, -8.456], [-1.258, 0.711, -8.458], [-3.776, 0.717, -8.445], [-2.516, -1.456, -8.521], [-1.264, 3.635, -7.969], [-5.036, 1.455, -7.979], [-5.034, -2.911, -7.976], [-3.777, 3.665, -7.994], [-2.517, 1.452, -7.983], [-1.286, -0.748, -7.992], [-3.753, -0.746, -7.988], [-1.264, 3.638, -6.416], [-3.778, -0.721, -6.426], [-5.033, -2.907, -6.419], [-3.779, 3.628, -6.429], [-5.037, 1.455, -6.417], [-1.251, -0.723, -6.426], [-2.512, 1.453, -6.423], [0.0, 0.003, -5.906], [-5.036, 0.001, -5.908], [-3.773, 2.179, -5.91], [-2.524, 4.363, -5.915], [-1.257, 2.181, -5.91], [-3.772, -2.176, -5.917], [-2.513, -0.002, -5.918], [-2.514, 4.36, -4.37], [-6.289, 2.181, -4.364], [-5.035, 0.004, -4.366], [-3.776, 2.178, -4.365], [-2.514, -0.002, -4.374], [-1.256, 2.182, -4.366], [-3.773, -2.178, -4.372], [-5.031, -1.451, -3.857], [-1.258, 5.087, -3.852], [-3.771, 0.724, -3.855], [-5.032, 2.911, -3.853], [-1.258, 0.727, -3.856], [-2.516, 2.906, -3.855], [-2.513, -1.454, -3.856], [-5.036, -1.454, -2.313], [-1.259, 5.088, -2.313], [-3.777, 0.727, -2.313], [-5.036, 2.907, -2.313], [-1.259, 0.727, -2.313], [-2.518, 2.907, -2.313], [-2.518, -1.454, -2.313], [-3.777, -0.727, -1.799], [-5.036, 1.454, -1.799], [-2.518, 1.454, -1.799], [-3.777, 3.634, -1.799], [-5.036, -2.907, -1.799], [-1.259, 3.634, -1.799], [-1.259, -0.727, -1.799], [-3.777, -0.727, -0.257], [-5.036, 1.454, -0.257], [-2.518, 1.454, -0.257], [-3.777, 3.634, -0.257], [-5.036, -2.907, -0.257], [-1.259, 3.634, -0.257], [-1.259, -0.727, -0.257], [-2.518, 0.0, 0.257], [-3.777, 2.18, 0.257], [-1.259, 2.18, 0.257], [-2.518, 4.361, 0.257], [-3.777, -2.18, 0.257], [-5.036, 0.0, 0.257], [-1.259, 6.541, 0.257], [-2.518, 0.0, 1.799], [-3.777, 2.18, 1.799], [-1.259, 2.18, 1.799], [-2.518, 4.361, 1.799], [-3.777, -2.18, 1.799], [-5.036, 0.0, 1.799], [-1.259, 6.541, 1.799], [-1.259, 0.727, 2.313], [-2.518, 2.907, 2.313], [-5.036, -1.454, 2.313], [-1.259, 5.088, 2.313], [-2.518, -1.454, 2.313], [-3.777, 0.727, 2.313], [-5.036, 2.907, 2.313], [-1.26, 0.727, 3.855], [-2.518, 2.907, 3.855], [-5.037, -1.454, 3.854], [-1.257, 5.092, 3.853], [-2.518, -1.452, 3.855], [-3.776, 0.724, 3.852], [-5.035, 2.909, 3.854], [-5.035, -2.908, 4.369], [-3.779, -0.729, 4.366], [-1.259, 3.639, 4.364], [-5.03, 1.455, 4.364], [-1.258, -0.727, 4.369], [-3.775, 3.635, 4.369], [-2.519, 1.453, 4.369], [-5.039, -2.908, 5.912], [-3.775, -0.723, 5.907], [-1.258, 3.635, 5.905], [-3.776, 3.637, 5.913], [-2.512, 1.451, 5.912], [-1.262, -0.724, 5.914], [-5.035, 1.457, 5.905], [-1.259, 2.186, 6.424], [-2.523, -0.001, 6.43], [-3.778, -2.178, 6.416], [-5.035, 0.006, 6.416], [-3.771, 2.179, 6.417], [-2.514, 4.362, 6.422], [0.003, -0.003, 6.422], [-1.259, 2.146, 7.984], [-2.482, 0.018, 7.995], [-3.775, -2.176, 7.97], [-2.514, 4.36, 7.984], [-3.776, 2.18, 7.974], [-5.034, 0.008, 7.969], [-6.323, 2.2, 7.985], [-1.254, 0.727, 8.516], [-2.512, -1.444, 8.465], [-5.044, -1.449, 8.434], [-2.508, 2.898, 8.463], [-5.043, 2.904, 8.452], [-3.763, 0.723, 8.461], [-1.26, 5.102, 8.459], [0.12, 1.7, 11.683], [-2.515, -1.452, 9.869], [-5.044, -1.426, 9.81], [-2.506, 2.884, 9.866], [-5.037, 2.891, 9.842], [-3.766, 0.727, 9.866], [-1.264, 5.102, 9.865], [-4.151, 3.236, 12.394], [-5.28, -0.553, 12.392], [-1.456, 0.343, 12.387], [-2.069, 2.506, 13.505], [-3.142, -1.104, 13.503], [-5.704, 1.614, 13.508], [-4.832, -2.575, 15.24], [-2.341, 4.663, 14.988], [-3.604, 1.041, 14.982], [-1.796, 2.53, 16.745], [-3.158, -1.143, 16.736], [-5.636, 1.879, 16.76], [-3.915, 3.251, 17.778], [-5.215, -0.33, 17.771], [-1.485, 0.329, 17.766]]}}, {"contact_face": "(01-12)", "contact_strains_percent": [4.4, 1.0], "area_angstrom2": 49.4, "formula": "C170F18Y16", "electron_barrier_eV": 1.78, "hole_barrier_eV": 3.52, "interface_energy_J_per_m2": -7.16, "rough_electron_barriers_at_the_semiconductors_upper_and_lower_faces_from_the_field_in_its_middle_eV": [0.87, 2.69], "k_mesh": [4, 4, 1], "largest_force_eV_per_angstrom": 0.234, "relaxation_settled": true, "thickest_mixed_layer_angstrom": 0.0, "contact_atoms": 24, "contact_atoms_over_3.6_angstrom_from_the_semiconductors": 24, "structure_from_the_learned_potential": {"lattice_angstrom": [[7.553, 0.0, 0.0], [-3.777, 6.541, 0.0], [2.984, 1.111, 32.473]], "species": ["C", "C", "C", "Y", "Y", "Y", "Y", "F", "F", "F", "F", "F", "F", "F", "F", "F", "C", "C", "C", "C", "C", "C", "C", "C", "C", "C", "C", "C", "C", "C", "C", "C", "C", "C", "C", "C", "C", "C", "C", "C", "C", "C", "C", "C", "C", "C", "C", "C", "C", "C", "C", "C", "C", "C", "C", "C", "C", "C", "C", "C", "C", "C", "C", "C", "C", "C", "C", "C", "C", "C", "C", "C", "C", "C", "C", "C", "C", "C", "C", "C", "C", "C", "C", "C", "C", "C", "C", "C", "C", "C", "C", "C", "C", "C", "C", "C", "C", "C", "C", "C", "C", "C", "C", "C", "C", "C", "C", "C", "C", "C", "C", "C", "C", "C", "C", "C", "C", "C", "C", "C", "C", "C", "C", "C", "C", "C", "C", "C", "C", "C", "C", "C", "C", "C", "C", "C", "C", "C", "C", "C", "C", "C", "C", "C", "C", "C", "C", "C", "C", "C", "C", "C", "C", "C", "C", "C", "C", "C", "C", "C", "C", "C", "C", "C", "C", "C", "C", "C", "C", "C", "C", "C", "C", "C", "C", "C", "C", "C", "F", "F", "F", "F", "F", "F", "F", "F", "F", "Y", "Y", "Y", "Y", "C", "C", "C", "Y", "Y", "Y", "Y", "C", "C", "Y", "Y", "Y", "Y"], "cartesian_positions_angstrom": [[0.176, 0.786, -13.197], [3.919, 0.775, -13.169], [-1.714, 4.044, -13.149], [3.97, 5.132, -12.207], [0.093, 5.143, -12.078], [5.818, 1.893, -12.026], [2.045, 1.796, -12.01], [-0.007, 2.908, -9.883], [-1.269, 5.1, -9.878], [3.774, 0.725, -9.878], [5.028, 2.926, -9.869], [1.254, 0.709, -9.877], [2.531, 2.926, -9.866], [1.273, 5.09, -9.866], [6.311, 0.71, -9.866], [3.77, 5.089, -9.853], [-0.003, 2.909, -8.454], [2.518, 2.908, -8.439], [1.256, 5.087, -8.441], [3.774, 0.731, -8.45], [5.034, 2.909, -8.44], [-1.26, 5.091, -8.447], [6.298, 0.727, -8.442], [1.259, 0.726, -8.444], [3.776, 5.09, -8.431], [2.515, 1.454, -7.977], [5.036, 1.453, -7.981], [1.257, 3.632, -7.977], [-0.003, 5.817, -7.982], [-1.259, 3.635, -7.979], [-2.516, 5.816, -7.968], [3.775, 3.636, -7.967], [0.001, 1.456, -7.978], [2.514, 5.814, -7.968], [2.518, 1.451, -6.417], [5.037, 1.455, -6.421], [0.002, 5.814, -6.421], [1.257, 3.635, -6.416], [-2.515, 5.817, -6.411], [-1.26, 3.632, -6.418], [3.78, 3.629, -6.413], [0.001, 1.453, -6.418], [2.514, 5.815, -6.413], [-0.003, 4.361, -5.908], [2.52, 4.359, -5.906], [1.259, 2.18, -5.91], [-1.257, 2.178, -5.908], [5.034, 0.002, -5.906], [-3.778, 6.54, -5.905], [3.777, 2.175, -5.904], [2.522, 0.0, -5.904], [5.036, 4.362, -5.905], [2.52, 4.361, -4.364], [-0.001, 4.36, -4.364], [1.259, 2.18, -4.366], [-1.258, 6.541, -4.36], [0.001, -0.001, -4.363], [5.038, -0.001, -4.362], [-1.259, 2.181, -4.364], [3.777, 2.18, -4.361], [-2.516, 4.36, -4.363], [5.036, 2.907, -3.853], [3.778, 5.086, -3.854], [6.297, 0.728, -3.854], [-0.0, 2.906, -3.855], [-1.258, 5.087, -3.853], [1.259, 0.727, -3.853], [2.518, 2.908, -3.854], [1.259, 5.084, -3.854], [3.779, 0.726, -3.854], [5.036, 2.907, -2.313], [3.777, 5.088, -2.313], [6.294, 0.727, -2.313], [0.0, 2.907, -2.313], [-1.259, 5.088, -2.313], [1.259, 0.727, -2.313], [2.518, 2.907, -2.313], [1.259, 5.088, -2.313], [3.777, 0.727, -2.313], [-1.259, 3.634, -1.799], [-2.518, 5.814, -1.799], [0.0, 1.454, -1.799], [1.259, 3.634, -1.799], [0.0, 5.814, -1.799], [2.518, 1.454, -1.799], [3.777, 3.634, -1.799], [2.518, 5.814, -1.799], [5.036, 1.454, -1.799], [-1.259, 3.634, -0.257], [-2.518, 5.814, -0.257], [0.0, 1.454, -0.257], [1.259, 3.634, -0.257], [0.0, 5.814, -0.257], [2.518, 1.454, -0.257], [3.777, 3.634, -0.257], [2.518, 5.814, -0.257], [5.036, 1.454, -0.257], [0.0, 4.361, 0.257], [-1.259, 6.541, 0.257], [1.259, 2.18, 0.257], [2.518, 4.361, 0.257], [1.259, 6.541, 0.257], [3.777, 2.18, 0.257], [5.036, 4.361, 0.257], [0.0, 0.0, 0.257], [-1.259, 2.18, 0.257], [0.0, 4.361, 1.799], [-1.259, 6.541, 1.799], [1.259, 2.18, 1.799], [2.518, 4.361, 1.799], [1.259, 6.541, 1.799], [3.777, 2.18, 1.799], [5.036, 4.361, 1.799], [0.0, 0.0, 1.799], [-1.259, 2.18, 1.799], [1.259, 5.088, 2.313], [3.777, 0.727, 2.313], [2.518, 2.907, 2.313], [3.777, 5.088, 2.313], [6.294, 0.727, 2.313], [5.036, 2.907, 2.313], [-1.259, 5.088, 2.313], [1.259, 0.727, 2.313], [0.0, 2.907, 2.313], [1.259, 5.086, 3.854], [3.776, 0.728, 3.854], [2.52, 2.908, 3.853], [3.775, 5.088, 3.854], [6.296, 0.728, 3.855], [5.033, 2.906, 3.855], [-1.258, 5.088, 3.853], [1.26, 0.724, 3.852], [-0.001, 2.907, 3.854], [-2.519, 5.812, 4.364], [5.035, 1.451, 4.363], [0.003, 1.454, 4.366], [2.516, 1.455, 4.365], [-1.261, 3.634, 4.365], [2.516, 5.814, 4.363], [0.002, 5.815, 4.364], [1.26, 3.632, 4.362], [3.776, 3.635, 4.363], [-1.259, 3.634, 5.906], [2.519, 1.45, 5.909], [1.261, 3.635, 5.908], [-2.517, 5.812, 5.907], [0.003, 1.45, 5.909], [5.035, 1.451, 5.906], [2.516, 5.814, 5.908], [3.776, 3.634, 5.906], [-0.0, 5.81, 5.908], [1.261, 2.182, 6.415], [1.257, 6.538, 6.418], [3.777, 2.179, 6.411], [-1.258, 2.178, 6.412], [-2.517, 4.36, 6.416], [-3.776, 6.537, 6.419], [-1.258, 6.538, 6.416], [2.519, 4.361, 6.418], [0.001, 4.357, 6.419], [-2.516, 4.362, 7.97], [1.259, 2.177, 7.975], [3.774, 2.177, 7.965], [6.3, 2.178, 7.965], [1.259, 6.539, 7.98], [-1.259, 6.542, 7.978], [3.777, 6.542, 7.978], [0.0, 4.36, 7.981], [2.517, 4.36, 7.979], [5.035, 2.904, 8.418], [0.002, 2.905, 8.438], [-1.26, 5.09, 8.444], [2.517, 2.906, 8.442], [3.778, 5.089, 8.445], [3.778, 0.726, 8.447], [1.258, 0.724, 8.45], [6.292, 0.727, 8.447], [1.259, 5.084, 8.454], [5.04, 2.915, 9.837], [3.795, 5.076, 9.868], [-1.266, 5.077, 9.869], [-0.011, 2.919, 9.87], [2.539, 2.904, 9.872], [3.781, 0.739, 9.873], [1.259, 0.725, 9.873], [6.285, 0.731, 9.874], [1.262, 5.078, 9.896], [1.262, 2.879, 12.023], [3.113, 6.106, 12.092], [-0.587, 6.109, 12.094], [5.038, 2.8, 12.15], [5.041, 0.601, 13.146], [3.121, 3.933, 13.197], [-0.596, 3.933, 13.197], [1.268, 4.913, 14.671], [-2.509, 4.831, 14.763], [-0.67, 1.913, 14.818], [3.202, 1.915, 14.83], [5.048, 2.848, 16.171], [1.261, 2.96, 16.286], [3.064, 3.91, 17.693], [-0.549, 3.899, 17.672], [1.247, 1.008, 17.743], [5.055, 0.931, 17.783]]}, "structure_relaxed_in_r2scan": {"lattice_angstrom": [[7.553, 0.0, 0.0], [-3.777, 6.541, 0.0], [2.739, 1.483, 32.818]], "species": ["C", "C", "C", "Y", "Y", "Y", "Y", "F", "F", "F", "F", "F", "F", "F", "F", "F", "C", "C", "C", "C", "C", "C", "C", "C", "C", "C", "C", "C", "C", "C", "C", "C", "C", "C", "C", "C", "C", "C", "C", "C", "C", "C", "C", "C", "C", "C", "C", "C", "C", "C", "C", "C", "C", "C", "C", "C", "C", "C", "C", "C", "C", "C", "C", "C", "C", "C", "C", "C", "C", "C", "C", "C", "C", "C", "C", "C", "C", "C", "C", "C", "C", "C", "C", "C", "C", "C", "C", "C", "C", "C", "C", "C", "C", "C", "C", "C", "C", "C", "C", "C", "C", "C", "C", "C", "C", "C", "C", "C", "C", "C", "C", "C", "C", "C", "C", "C", "C", "C", "C", "C", "C", "C", "C", "C", "C", "C", "C", "C", "C", "C", "C", "C", "C", "C", "C", "C", "C", "C", "C", "C", "C", "C", "C", "C", "C", "C", "C", "C", "C", "C", "C", "C", "C", "C", "C", "C", "C", "C", "C", "C", "C", "C", "C", "C", "C", "C", "C", "C", "C", "C", "C", "C", "C", "C", "C", "C", "C", "C", "F", "F", "F", "F", "F", "F", "F", "F", "F", "Y", "Y", "Y", "Y", "C", "C", "C", "Y", "Y", "Y", "Y", "C", "C", "Y", "Y", "Y", "Y"], "cartesian_positions_angstrom": [[0.41, 0.206, -13.4], [4.243, 0.284, -13.338], [-1.523, 3.559, -13.384], [4.335, 4.669, -12.189], [0.224, 4.612, -12.074], [6.135, 1.461, -12.135], [2.256, 1.17, -11.997], [0.565, 2.512, -11.559], [-1.479, 5.646, -11.255], [3.771, 0.745, -9.883], [5.082, 2.935, -9.914], [1.233, 0.752, -9.844], [2.521, 2.909, -9.885], [1.252, 5.076, -9.898], [6.306, 0.72, -9.876], [3.774, 5.103, -9.878], [-0.004, 2.916, -8.522], [2.514, 2.919, -8.463], [1.238, 5.08, -8.465], [3.778, 0.727, -8.454], [5.069, 2.933, -8.473], [-1.258, 5.087, -8.494], [6.308, 0.74, -8.443], [1.248, 0.732, -8.432], [3.789, 5.1, -8.449], [2.516, 1.461, -7.988], [5.044, 1.468, -7.996], [1.225, 3.62, -8.009], [-0.034, 5.8, -8.001], [-1.224, 3.658, -8.01], [-2.483, 5.802, -7.984], [3.787, 3.643, -7.999], [-0.0, 1.502, -7.982], [2.512, 5.815, -7.995], [2.515, 1.456, -6.432], [5.042, 1.461, -6.426], [0.006, 5.82, -6.426], [1.26, 3.641, -6.432], [-2.525, 5.819, -6.417], [-1.263, 3.634, -6.434], [3.784, 3.64, -6.429], [-0.003, 1.451, -6.419], [2.517, 5.819, -6.422], [-0.002, 4.363, -5.924], [2.517, 4.36, -5.917], [1.258, 2.186, -5.921], [-1.255, 2.19, -5.91], [5.032, 0.005, -5.912], [-3.776, 6.545, -5.904], [3.774, 2.182, -5.924], [2.52, 0.003, -5.92], [5.042, 4.362, -5.91], [2.522, 4.364, -4.37], [-0.0, 4.364, -4.375], [1.262, 2.183, -4.373], [-1.258, 6.545, -4.374], [-0.006, -0.001, -4.367], [5.038, 0.003, -4.368], [-1.26, 2.181, -4.364], [3.775, 2.183, -4.374], [-2.521, 4.363, -4.365], [5.033, 2.907, -3.855], [3.776, 5.09, -3.851], [6.294, 0.727, -3.85], [0.002, 2.91, -3.858], [-1.259, 5.09, -3.857], [1.255, 0.727, -3.857], [2.518, 2.911, -3.857], [1.26, 5.088, -3.86], [3.778, 0.728, -3.856], [5.036, 2.907, -2.313], [3.777, 5.088, -2.313], [6.294, 0.727, -2.313], [0.0, 2.907, -2.313], [-1.259, 5.088, -2.313], [1.259, 0.727, -2.313], [2.518, 2.907, -2.313], [1.259, 5.088, -2.313], [3.777, 0.727, -2.313], [-1.259, 3.634, -1.799], [-2.518, 5.814, -1.799], [0.0, 1.454, -1.799], [1.259, 3.634, -1.799], [0.0, 5.814, -1.799], [2.518, 1.454, -1.799], [3.777, 3.634, -1.799], [2.518, 5.814, -1.799], [5.036, 1.454, -1.799], [-1.259, 3.634, -0.257], [-2.518, 5.814, -0.257], [0.0, 1.454, -0.257], [1.259, 3.634, -0.257], [0.0, 5.814, -0.257], [2.518, 1.454, -0.257], [3.777, 3.634, -0.257], [2.518, 5.814, -0.257], [5.036, 1.454, -0.257], [0.0, 4.361, 0.257], [-1.259, 6.541, 0.257], [1.259, 2.18, 0.257], [2.518, 4.361, 0.257], [1.259, 6.541, 0.257], [3.777, 2.18, 0.257], [5.036, 4.361, 0.257], [0.0, 0.0, 0.257], [-1.259, 2.18, 0.257], [0.0, 4.361, 1.799], [-1.259, 6.541, 1.799], [1.259, 2.18, 1.799], [2.518, 4.361, 1.799], [1.259, 6.541, 1.799], [3.777, 2.18, 1.799], [5.036, 4.361, 1.799], [0.0, 0.0, 1.799], [-1.259, 2.18, 1.799], [1.259, 5.088, 2.313], [3.777, 0.727, 2.313], [2.518, 2.907, 2.313], [3.777, 5.088, 2.313], [6.294, 0.727, 2.313], [5.036, 2.907, 2.313], [-1.259, 5.088, 2.313], [1.259, 0.727, 2.313], [0.0, 2.907, 2.313], [1.257, 5.088, 3.858], [3.779, 0.726, 3.855], [2.519, 2.906, 3.856], [3.778, 5.088, 3.856], [6.294, 0.725, 3.855], [5.035, 2.906, 3.848], [-1.258, 5.086, 3.855], [1.257, 0.726, 3.856], [0.001, 2.908, 3.856], [-2.516, 5.814, 4.369], [5.036, 1.457, 4.368], [-0.001, 1.454, 4.37], [2.517, 1.451, 4.366], [-1.263, 3.63, 4.365], [2.518, 5.813, 4.371], [-0.002, 5.815, 4.373], [1.26, 3.633, 4.371], [3.78, 3.633, 4.365], [-1.259, 3.633, 5.907], [2.517, 1.452, 5.912], [1.26, 3.636, 5.914], [-2.518, 5.815, 5.915], [0.002, 1.452, 5.916], [5.034, 1.453, 5.91], [2.516, 5.811, 5.915], [3.777, 3.633, 5.907], [0.002, 5.813, 5.917], [1.26, 2.183, 6.425], [1.26, 6.549, 6.423], [3.776, 2.18, 6.423], [-1.259, 2.179, 6.42], [-2.518, 4.359, 6.424], [-3.78, 6.539, 6.428], [-1.256, 6.54, 6.426], [2.526, 4.354, 6.424], [-0.008, 4.354, 6.422], [-2.519, 4.364, 7.988], [1.255, 2.183, 7.983], [3.777, 2.178, 7.988], [6.297, 2.175, 7.984], [1.256, 6.501, 7.986], [-1.255, 6.533, 7.984], [3.775, 6.54, 7.986], [0.035, 4.381, 7.987], [2.486, 4.376, 7.988], [5.039, 2.907, 8.452], [-0.0, 2.922, 8.462], [-1.244, 5.08, 8.468], [2.514, 2.916, 8.461], [3.761, 5.084, 8.465], [3.785, 0.715, 8.466], [1.262, 0.726, 8.464], [6.282, 0.712, 8.462], [1.262, 5.087, 8.477], [5.039, 2.914, 9.873], [3.764, 5.086, 9.873], [-1.253, 5.08, 9.875], [-0.002, 2.922, 9.872], [2.516, 2.91, 9.871], [3.776, 0.72, 9.875], [1.26, 0.723, 9.867], [6.291, 0.712, 9.872], [1.234, 5.0, 11.252], [1.243, 2.998, 12.223], [2.95, 5.992, 12.282], [-0.477, 5.99, 12.298], [5.017, 2.774, 12.334], [5.014, 0.639, 13.388], [3.135, 3.889, 13.427], [-0.637, 3.877, 13.434], [1.233, 4.831, 15.03], [-2.533, 4.777, 15.019], [-0.709, 1.842, 15.034], [3.215, 1.831, 15.047], [5.027, 2.806, 16.438], [1.26, 2.814, 16.451], [3.071, 3.773, 17.874], [-0.558, 3.783, 17.94], [1.243, 0.862, 18.006], [5.062, 0.79, 17.979]]}}, {"contact_face": "(01-12)", "contact_strains_percent": [4.4, 1.0], "area_angstrom2": 49.4, "formula": "C170F18Y16", "electron_barrier_eV": 1.53, "hole_barrier_eV": 3.77, "interface_energy_J_per_m2": -7.27, "rough_electron_barriers_at_the_semiconductors_upper_and_lower_faces_from_the_field_in_its_middle_eV": [2.26, 0.8], "k_mesh": [4, 4, 1], "largest_force_eV_per_angstrom": 0.255, "relaxation_settled": true, "thickest_mixed_layer_angstrom": 0.0, "contact_atoms": 24, "contact_atoms_over_3.6_angstrom_from_the_semiconductors": 24, "structure_from_the_learned_potential": {"lattice_angstrom": [[7.553, 0.0, 0.0], [-3.777, 6.541, 0.0], [2.181, -1.552, 32.484]], "species": ["C", "C", "C", "Y", "Y", "Y", "Y", "F", "F", "F", "F", "F", "F", "F", "F", "F", "C", "C", "C", "C", "C", "C", "C", "C", "C", "C", "C", "C", "C", "C", "C", "C", "C", "C", "C", "C", "C", "C", "C", "C", "C", "C", "C", "C", "C", "C", "C", "C", "C", "C", "C", "C", "C", "C", "C", "C", "C", "C", "C", "C", "C", "C", "C", "C", "C", "C", "C", "C", "C", "C", "C", "C", "C", "C", "C", "C", "C", "C", "C", "C", "C", "C", "C", "C", "C", "C", "C", "C", "C", "C", "C", "C", "C", "C", "C", "C", "C", "C", "C", "C", "C", "C", "C", "C", "C", "C", "C", "C", "C", "C", "C", "C", "C", "C", "C", "C", "C", "C", "C", "C", "C", "C", "C", "C", "C", "C", "C", "C", "C", "C", "C", "C", "C", "C", "C", "C", "C", "C", "C", "C", "C", "C", "C", "C", "C", "C", "C", "C", "C", "C", "C", "C", "C", "C", "C", "C", "C", "C", "C", "C", "C", "C", "C", "C", "C", "C", "C", "C", "C", "C", "C", "C", "C", "C", "C", "C", "C", "C", "F", "F", "F", "F", "F", "F", "F", "F", "F", "Y", "Y", "Y", "Y", "C", "C", "C", "Y", "Y", "Y", "Y", "C", "C", "Y", "Y", "Y", "Y"], "cartesian_positions_angstrom": [[0.617, 6.237, -13.201], [-1.305, 2.914, -13.203], [-3.221, 6.239, -13.151], [-1.327, 5.141, -12.145], [2.505, 5.154, -12.088], [0.579, 1.818, -12.088], [4.404, 1.831, -12.02], [6.292, 0.726, -9.898], [-0.002, 2.924, -9.87], [2.52, 2.908, -9.871], [3.774, 0.712, -9.868], [1.244, 5.092, -9.87], [1.271, 0.712, -9.872], [3.795, 5.089, -9.871], [5.05, 2.921, -9.866], [-1.257, 5.096, -9.835], [6.296, 0.728, -8.458], [2.518, 2.908, -8.447], [0.001, 2.908, -8.444], [1.258, 5.088, -8.444], [3.776, 0.728, -8.44], [3.776, 5.089, -8.445], [1.257, 0.728, -8.445], [5.034, 2.909, -8.438], [-1.257, 5.087, -8.418], [-0.001, 1.454, -7.978], [2.518, 5.817, -7.983], [2.517, 1.454, -7.976], [5.038, 1.453, -7.982], [1.26, 3.633, -7.973], [3.776, 3.636, -7.973], [-2.52, 5.816, -7.97], [-1.258, 3.632, -7.964], [0.003, 5.816, -7.964], [2.517, 1.453, -6.417], [0.002, 1.453, -6.415], [3.778, 3.633, -6.415], [2.518, 5.812, -6.42], [1.26, 3.634, -6.413], [-2.517, 5.817, -6.415], [5.036, 1.455, -6.417], [-1.258, 3.635, -6.411], [0.001, 5.812, -6.409], [7.552, -0.001, -5.909], [-2.519, 4.363, -5.906], [5.038, -0.0, -5.909], [3.776, 2.179, -5.908], [-1.257, 2.18, -5.908], [2.52, 4.359, -5.906], [-1.259, 6.542, -5.903], [1.261, 2.18, -5.906], [0.002, 4.358, -5.898], [5.035, 4.361, -4.364], [0.002, 0.0, -4.365], [1.26, 6.54, -4.365], [3.779, 2.18, -4.364], [-1.256, 2.178, -4.364], [2.518, -0.002, -4.361], [2.52, 4.36, -4.363], [0.002, 4.359, -4.358], [1.257, 2.18, -4.363], [5.039, 2.907, -3.855], [3.778, 5.088, -3.854], [6.296, 0.725, -3.854], [0.0, 2.906, -3.853], [-1.258, 5.085, -3.853], [1.26, 0.727, -3.854], [2.518, 2.905, -3.855], [1.261, 5.086, -3.854], [3.778, 0.726, -3.854], [5.036, 2.907, -2.313], [3.777, 5.088, -2.313], [6.294, 0.727, -2.313], [0.0, 2.907, -2.313], [-1.259, 5.088, -2.313], [1.259, 0.727, -2.313], [2.518, 2.907, -2.313], [1.259, 5.088, -2.313], [3.777, 0.727, -2.313], [-1.259, 3.634, -1.799], [-2.518, 5.814, -1.799], [0.0, 1.454, -1.799], [1.259, 3.634, -1.799], [0.0, 5.814, -1.799], [2.518, 1.454, -1.799], [3.777, 3.634, -1.799], [2.518, 5.814, -1.799], [5.036, 1.454, -1.799], [-1.259, 3.634, -0.257], [-2.518, 5.814, -0.257], [0.0, 1.454, -0.257], [1.259, 3.634, -0.257], [0.0, 5.814, -0.257], [2.518, 1.454, -0.257], [3.777, 3.634, -0.257], [2.518, 5.814, -0.257], [5.036, 1.454, -0.257], [0.0, 4.361, 0.257], [-1.259, 6.541, 0.257], [1.259, 2.18, 0.257], [2.518, 4.361, 0.257], [1.259, 6.541, 0.257], [3.777, 2.18, 0.257], [5.036, 4.361, 0.257], [0.0, 0.0, 0.257], [-1.259, 2.18, 0.257], [0.0, 4.361, 1.799], [-1.259, 6.541, 1.799], [1.259, 2.18, 1.799], [2.518, 4.361, 1.799], [1.259, 6.541, 1.799], [3.777, 2.18, 1.799], [5.036, 4.361, 1.799], [0.0, 0.0, 1.799], [-1.259, 2.18, 1.799], [1.259, 5.088, 2.313], [3.777, 0.727, 2.313], [2.518, 2.907, 2.313], [3.777, 5.088, 2.313], [6.294, 0.727, 2.313], [5.036, 2.907, 2.313], [-1.259, 5.088, 2.313], [1.259, 0.727, 2.313], [0.0, 2.907, 2.313], [1.257, 5.089, 3.853], [3.777, 0.729, 3.854], [2.517, 2.907, 3.854], [3.775, 5.089, 3.856], [6.292, 0.728, 3.852], [5.033, 2.907, 3.855], [-1.258, 5.087, 3.854], [1.258, 0.729, 3.853], [-0.002, 2.906, 3.853], [5.036, 1.454, 4.367], [1.257, 3.635, 4.36], [3.777, 3.635, 4.364], [2.516, 5.816, 4.361], [-0.001, 1.453, 4.364], [-2.516, 5.816, 4.361], [-1.261, 3.634, 4.361], [-0.001, 5.817, 4.362], [2.517, 1.454, 4.366], [5.033, 1.453, 5.907], [2.518, 5.815, 5.904], [-0.005, 5.819, 5.906], [1.254, 3.636, 5.906], [3.775, 3.64, 5.909], [-0.001, 1.452, 5.906], [-2.521, 5.817, 5.907], [-1.261, 3.638, 5.905], [2.516, 1.456, 5.909], [5.036, -0.004, 6.414], [6.293, 2.184, 6.411], [2.513, 0.004, 6.417], [5.035, 4.367, 6.418], [1.256, 2.182, 6.416], [-0.002, 4.366, 6.417], [3.775, 2.184, 6.411], [-0.0, -0.001, 6.419], [2.513, 4.363, 6.417], [-1.261, 2.183, 7.964], [1.259, 6.54, 7.971], [3.776, 2.186, 7.967], [1.261, 2.183, 7.976], [2.515, 0.002, 7.982], [2.518, 4.361, 7.976], [-0.002, 4.365, 7.977], [-2.516, 4.365, 7.981], [0.002, 0.001, 7.98], [6.295, 0.731, 8.43], [5.035, 2.911, 8.438], [-0.001, 2.909, 8.434], [3.778, 0.731, 8.437], [2.518, 2.909, 8.449], [3.777, 5.087, 8.452], [1.259, 0.731, 8.454], [1.26, 5.085, 8.448], [-1.258, 5.092, 8.456], [6.272, 0.738, 9.846], [5.045, 2.889, 9.86], [-0.031, 2.892, 9.86], [3.795, 0.748, 9.859], [2.529, 2.908, 9.873], [1.262, 5.108, 9.876], [3.773, 5.091, 9.88], [1.256, 0.73, 9.881], [-1.258, 5.088, 9.892], [0.986, 3.529, 12.006], [2.875, 0.183, 12.093], [6.719, 0.19, 12.093], [4.797, 3.541, 12.16], [-2.719, 5.674, 13.163], [1.0, 5.665, 13.181], [-0.854, 2.423, 13.182], [-0.76, 4.53, 14.676], [4.967, 1.21, 14.736], [0.848, 1.337, 14.806], [2.79, 4.72, 14.828], [6.672, 0.237, 16.181], [0.915, 3.568, 16.305], [1.006, 5.623, 17.668], [-0.826, 2.437, 17.658], [2.616, 2.573, 17.733], [-2.979, 5.801, 17.817]]}, "structure_relaxed_in_r2scan": {"lattice_angstrom": [[7.553, 0.0, 0.0], [-3.777, 6.541, 0.0], [2.191, -1.427, 32.783]], "species": ["C", "C", "C", "Y", "Y", "Y", "Y", "F", "F", "F", "F", "F", "F", "F", "F", "F", "C", "C", "C", "C", "C", "C", "C", "C", "C", "C", "C", "C", "C", "C", "C", "C", "C", "C", "C", "C", "C", "C", "C", "C", "C", "C", "C", "C", "C", "C", "C", "C", "C", "C", "C", "C", "C", "C", "C", "C", "C", "C", "C", "C", "C", "C", "C", "C", "C", "C", "C", "C", "C", "C", "C", "C", "C", "C", "C", "C", "C", "C", "C", "C", "C", "C", "C", "C", "C", "C", "C", "C", "C", "C", "C", "C", "C", "C", "C", "C", "C", "C", "C", "C", "C", "C", "C", "C", "C", "C", "C", "C", "C", "C", "C", "C", "C", "C", "C", "C", "C", "C", "C", "C", "C", "C", "C", "C", "C", "C", "C", "C", "C", "C", "C", "C", "C", "C", "C", "C", "C", "C", "C", "C", "C", "C", "C", "C", "C", "C", "C", "C", "C", "C", "C", "C", "C", "C", "C", "C", "C", "C", "C", "C", "C", "C", "C", "C", "C", "C", "C", "C", "C", "C", "C", "C", "C", "C", "C", "C", "C", "C", "F", "F", "F", "F", "F", "F", "F", "F", "F", "Y", "Y", "Y", "Y", "C", "C", "C", "Y", "Y", "Y", "Y", "C", "C", "Y", "Y", "Y", "Y"], "cartesian_positions_angstrom": [[0.612, 6.197, -13.45], [-1.284, 2.915, -13.451], [-3.147, 6.179, -13.402], [-1.295, 5.11, -12.335], [2.523, 5.279, -12.292], [0.466, 1.719, -12.293], [4.556, 1.73, -12.214], [6.297, 0.726, -11.229], [-0.004, 2.897, -9.875], [2.512, 2.899, -9.872], [3.79, 0.733, -9.873], [1.256, 5.09, -9.877], [1.252, 0.722, -9.873], [3.78, 5.103, -9.874], [5.048, 2.899, -9.872], [-1.26, 5.08, -9.871], [6.294, 0.727, -8.482], [2.517, 2.907, -8.467], [-0.0, 2.892, -8.468], [1.27, 5.097, -8.47], [3.79, 0.734, -8.463], [3.762, 5.098, -8.466], [1.243, 0.732, -8.465], [5.035, 2.893, -8.462], [-1.257, 5.086, -8.452], [-0.034, 1.435, -7.986], [2.515, 5.853, -7.987], [2.516, 1.454, -7.989], [5.068, 1.434, -7.988], [1.259, 3.636, -7.991], [3.774, 3.635, -7.987], [-2.523, 5.816, -7.987], [-1.259, 3.626, -7.986], [0.006, 5.819, -7.983], [2.519, 1.454, -6.426], [0.01, 1.458, -6.424], [3.777, 3.635, -6.426], [2.518, 5.803, -6.425], [1.26, 3.635, -6.429], [-2.519, 5.815, -6.428], [5.03, 1.459, -6.424], [-1.257, 3.633, -6.426], [0.003, 5.813, -6.424], [7.551, 0.0, -5.916], [-2.518, 4.361, -5.916], [5.039, 0.001, -5.916], [3.777, 2.182, -5.911], [-1.257, 2.18, -5.915], [2.517, 4.359, -5.91], [-1.258, 6.541, -5.919], [1.262, 2.183, -5.911], [0.002, 4.359, -5.914], [5.034, 4.362, -4.37], [0.002, 0.002, -4.372], [1.258, 6.543, -4.372], [3.773, 2.183, -4.369], [-1.257, 2.182, -4.37], [2.518, 0.0, -4.373], [2.519, 4.359, -4.368], [0.0, 4.361, -4.368], [1.264, 2.181, -4.369], [5.034, 2.908, -3.857], [3.776, 5.09, -3.855], [6.295, 0.727, -3.856], [0.003, 2.907, -3.856], [-1.26, 5.089, -3.858], [1.261, 0.727, -3.855], [2.518, 2.909, -3.849], [1.26, 5.089, -3.856], [3.775, 0.728, -3.856], [5.036, 2.907, -2.313], [3.777, 5.088, -2.313], [6.294, 0.727, -2.313], [0.0, 2.907, -2.313], [-1.259, 5.088, -2.313], [1.259, 0.727, -2.313], [2.518, 2.907, -2.313], [1.259, 5.088, -2.313], [3.777, 0.727, -2.313], [-1.259, 3.634, -1.799], [-2.518, 5.814, -1.799], [0.0, 1.454, -1.799], [1.259, 3.634, -1.799], [0.0, 5.814, -1.799], [2.518, 1.454, -1.799], [3.777, 3.634, -1.799], [2.518, 5.814, -1.799], [5.036, 1.454, -1.799], [-1.259, 3.634, -0.257], [-2.518, 5.814, -0.257], [0.0, 1.454, -0.257], [1.259, 3.634, -0.257], [0.0, 5.814, -0.257], [2.518, 1.454, -0.257], [3.777, 3.634, -0.257], [2.518, 5.814, -0.257], [5.036, 1.454, -0.257], [0.0, 4.361, 0.257], [-1.259, 6.541, 0.257], [1.259, 2.18, 0.257], [2.518, 4.361, 0.257], [1.259, 6.541, 0.257], [3.777, 2.18, 0.257], [5.036, 4.361, 0.257], [0.0, 0.0, 0.257], [-1.259, 2.18, 0.257], [0.0, 4.361, 1.799], [-1.259, 6.541, 1.799], [1.259, 2.18, 1.799], [2.518, 4.361, 1.799], [1.259, 6.541, 1.799], [3.777, 2.18, 1.799], [5.036, 4.361, 1.799], [0.0, 0.0, 1.799], [-1.259, 2.18, 1.799], [1.259, 5.088, 2.313], [3.777, 0.727, 2.313], [2.518, 2.907, 2.313], [3.777, 5.088, 2.313], [6.294, 0.727, 2.313], [5.036, 2.907, 2.313], [-1.259, 5.088, 2.313], [1.259, 0.727, 2.313], [0.0, 2.907, 2.313], [1.26, 5.087, 3.857], [3.776, 0.728, 3.856], [2.517, 2.907, 3.851], [3.775, 5.088, 3.856], [6.294, 0.726, 3.854], [5.035, 2.909, 3.857], [-1.259, 5.09, 3.857], [1.258, 0.728, 3.855], [0.002, 2.907, 3.857], [5.036, 1.453, 4.368], [1.262, 3.633, 4.369], [3.772, 3.634, 4.369], [2.517, 5.817, 4.371], [-0.002, 1.452, 4.371], [-2.52, 5.816, 4.37], [-1.258, 3.635, 4.369], [0.001, 5.815, 4.37], [2.517, 1.456, 4.368], [5.033, 1.455, 5.913], [2.519, 5.81, 5.916], [-0.004, 5.812, 5.916], [1.26, 3.63, 5.912], [3.774, 3.631, 5.912], [0.002, 1.452, 5.916], [-2.516, 5.813, 5.917], [-1.259, 3.637, 5.915], [2.517, 1.455, 5.911], [5.033, -0.002, 6.42], [6.293, 2.183, 6.419], [2.517, 0.009, 6.426], [5.026, 4.356, 6.425], [1.257, 2.175, 6.429], [0.008, 4.355, 6.426], [3.778, 2.178, 6.43], [0.002, -0.004, 6.428], [2.518, 4.361, 6.428], [-1.258, 2.186, 7.979], [1.251, 6.535, 7.985], [3.744, 2.196, 8.003], [1.29, 2.195, 7.999], [2.515, -0.038, 7.993], [2.519, 4.322, 8.002], [-0.031, 4.376, 7.994], [-2.488, 4.377, 7.993], [0.006, -0.006, 7.998], [6.292, 0.726, 8.431], [5.024, 2.914, 8.445], [0.013, 2.911, 8.439], [3.761, 0.728, 8.451], [2.513, 2.907, 8.531], [3.779, 5.07, 8.463], [1.273, 0.73, 8.464], [1.258, 5.07, 8.445], [-1.261, 5.087, 8.493], [6.277, 0.738, 9.861], [5.034, 2.894, 9.876], [-0.006, 2.876, 9.868], [3.782, 0.718, 9.885], [2.778, 2.611, 11.948], [1.263, 5.092, 9.881], [3.786, 5.079, 9.903], [1.271, 0.712, 9.903], [-1.025, 4.812, 11.182], [0.779, 3.781, 11.93], [2.784, 0.256, 12.074], [6.633, 0.376, 12.145], [4.823, 3.784, 12.093], [-2.875, 5.877, 13.258], [0.959, 5.853, 13.258], [-0.934, 2.562, 13.255], [-0.806, 4.676, 14.797], [4.92, 1.367, 14.886], [0.761, 1.468, 14.907], [2.751, 4.917, 14.911], [6.596, 0.395, 16.293], [0.92, 3.674, 16.32], [0.991, 5.713, 17.768], [-0.814, 2.586, 17.766], [2.628, 2.683, 17.747], [-2.984, 5.923, 17.788]]}}], "notes_on_the_results": {"notes": ["the relaxation of cell 2 stopped before it had settled, so those values aren't a fully relaxed interface's", "at electron barriers under 0.36 eV the Fermi level is inside r²SCAN's own conduction band, whose electrons may hold the barrier up"]}, "run_times": ["structure search with the learned potential PET-MAD, 5 runs (164 to 216 atoms): 1,277 to 1,873 s each on 16 vCPUs (AMD EPYC).", "r²SCAN relaxation in our DFT code, 4 runs (164 to 216 atoms): 304 to 1,017 s each on 16 vCPUs (AMD EPYC, Intel Xeon).", "r²SCAN single point in our DFT code, 4 runs (164 to 216 atoms): 234 to 443 s each on 16 vCPUs (AMD EPYC)."]}